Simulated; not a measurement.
{"guest": "Cl", "face": "ε-TaN(10-11)", "about": "Cl on the face and between the atoms under it. That bears on whether it gathers at the face of a growing film of TaN, or is buried in it. The face was cut from the crystal with a = 5.21, c = 2.91 Å, with N outermost.", "coverage": "1 Cl atom in the cell, or 1.2 on each nm²", "method": "Plane-wave PAW DFT in VASP 6.6.1, with its usual datasets at 450 eV. rev-vdW-DF2 made the structures, from the proposals of the learned potential PET-MAD. RPBE, BEEF-vdW and r²SCAN+rVV10 are single points on those, with all lengths scaled to each one's own lattice. The face is an ideal one, in a small cell with no other defect, and energies are electronic unless they say otherwise. The slab is Ta45N45, 11.6 Å thick with its lowest 33 atoms held, in a cell of 0.84 nm² by 25.2 Å. Its k-mesh is 2×2 shifted for structures and 4×4 shifted for energies, which are extrapolated from a Gaussian smearing of 0.2 eV, and have a dipole correction. The slab's runs have no spin, and each state was tested for a magnet from one start in rev-vdW-DF2. Against rev-vdW-DF2's, lengths are +0.8% in RPBE, +0.4% in BEEF-vdW, -0.2% in r²SCAN+rVV10. A depth is measured from the surface that a ball of radius 4 Å traces as it rolls over the film's nuclei. An atom is on the face where that is negative, shallow down to 2.15 Å, and deep from there to 4.3 Å.", "search": "PET-MAD relaxed 224 starts of the atom, on the face and under it, and found 7 minima that leave the other atoms on their sites. DFT relaxed the lowest few of each zone, and also started in up to three shallow holes where PET-MAD has no minimum. A zone's state is the lowest that ended there. Any structure in which whole planes of the film had slid was set aside, even if lower, since these values are for the unfaulted film. PET-MAD then tried 96 bands between near minima, and 48 pushes of the atom. A top is the highest saddle that DFT converged on the lowest route that was found between two states, and was followed down on both sides. A route may begin at any site on the face whose depth is less than −0.8 Å, since moves along the face are taken to be easier. A lower state or route may exist, and a hop this near the face needn't have the bulk's barrier.", "known_errors": ["Our check against measurements, mostly quoted ones, had only lone atoms in pure metals, with no halogen and only two on a lattice site. It added the interstitials' zero-point energies. For the deepest H's energy against the enthalpy of solution in the bulk, in 14 cases (H), rev-vdW-DF2 was off by a mean 0.11 eV (24% of their mean size), and by 21% in the changes between them, which met our mark. The first figure is 42% in RPBE, 52% in BEEF-vdW and 23% in r²SCAN+rVV10. For the face's state against the deepest, beside the enthalpy of segregation, in 15 cases (C, S, Si and H), rev-vdW-DF2 was off by a mean 0.29 eV (23% of their mean size), and by 56% in the changes between them, which missed our mark. The first figure is 25% in RPBE, 25% in BEEF-vdW and 30% in r²SCAN+rVV10. Those on a lattice site were off by 0.70 eV (50%) and 0.75 eV (79%), against measurements that we had marked beforehand as weak.", "For the barriers against measured ones, most of which are of diffusion in the bulk and were set beside the inner hop's, in 15 cases (C, H, N and O), rev-vdW-DF2 was off by a mean 0.24 eV (18% of their mean size), and by 34% in the changes between them, which missed our mark. The first figure is 17% in RPBE, 19% in BEEF-vdW and 19% in r²SCAN+rVV10.", "In random samples, the differences between a case's states and tops moved by a mean 0.01 eV (1% of their mean size) and at most 0.10 eV, in 174 cases, with two more k-points each way in rev-vdW-DF2. Lone atoms' formation energies then moved by a mean 0.01 eV (1% of their mean size) and at most 0.14 eV, in 171 cases. The Bader charges' grid wasn't tested.", "Our DFT code, a second code with its own datasets, differed on the energies between states and tops by a mean 0.02 eV (1% of their mean size) and at most 0.14 eV, in 122 cases, and in r²SCAN+rVV10 by a mean 0.02 eV (1% of their mean size) and at most 0.15 eV, in 122 cases. It didn't repeat the formation energies.", "On lattice sites, a larger slab moved those differences in rev-vdW-DF2 by a mean 0.11 eV (13% of their mean size) and at most 0.53 eV, in 18 cases, and the formation energies by a mean 0.09 eV (5% of their mean size) and at most 0.59 eV, in 20 cases.", "Between the atoms, a larger slab moved those differences in rev-vdW-DF2 by a mean 0.08 eV (4% of their mean size) and at most 0.37 eV, in 9 cases, and the formation energies by a mean 0.05 eV (4% of their mean size) and at most 0.20 eV, in 9 cases.", "With three times the starts, on the same potential, 1 of 119 states and 1 of 15 tops were new or over 0.05 eV lower."], "states": {"on the face": {"formation_energy_eV": {"from": "HCl less ½ H2, in the gas", "rev-vdW-DF2": -2.48, "RPBE": -2.03, "BEEF-vdW": -2.36, "r²SCAN+rVV10": -2.63, "range": "0.60 eV, 25% of their mean size", "signs": "agree"}, "in_rev-vdW-DF2": {"depth_Å": -2.32, "height_over_the_clean_face's_outermost_atoms_Å": 1.3, "nearest_neighbours_Å": {"Ta": [2.46, 2.79]}, "bader_charge_e": -0.63, "largest_move_of_a_film_atom_Å": 0.07, "strain_energy_of_the_film_without_its_guests_on_the_structures_mesh_eV": 0.14, "wavenumbers_cm-1": "87 122 267", "it_and_its_neighbours_Å": "Cl 0.00 0.00 1.30; Ta -0.67 1.54 -0.50; Ta 0.20 -1.79 -0.83"}}, "shallow": "No minimum was found that leaves the other atoms on their sites. DFT's starts there ended 2 on the face and 2 with one of the film's atoms moved by over 1.5 Å. The lowest structure at that depth, with one of the film's atoms moved by over 1.5 Å, lies +6.65 eV from the state on the face, in rev-vdW-DF2 on the structures' mesh.", "deep": {"formation_energy_eV": {"from": "HCl less ½ H2, in the gas", "rev-vdW-DF2": 7.17, "RPBE": 7.8, "BEEF-vdW": 7.47, "r²SCAN+rVV10": 7.56, "range": "0.63 eV, 8% of their mean size", "signs": "agree"}, "energy_over_that_on_the_face_eV": {"rev-vdW-DF2": 9.65, "RPBE": 9.83, "BEEF-vdW": 9.84, "r²SCAN+rVV10": 10.18, "range": "0.53 eV, 5% of their mean size", "signs": "agree"}, "in_rev-vdW-DF2": {"depth_Å": 3.62, "height_over_the_clean_face's_outermost_atoms_Å": -4.45, "nearest_neighbours_Å": {"Ta": [2.21, 2.22, 2.26, 2.27], "N": [2.41, 2.41, 2.41, 2.44, 2.45, 2.49]}, "bader_charge_e": -0.61, "largest_move_of_a_film_atom_Å": 0.36, "strain_energy_of_the_film_without_its_guests_on_the_structures_mesh_eV": 3.2, "wavenumbers_cm-1": "493 502 513", "it_and_its_neighbours_Å": "Cl 0.00 0.00 -4.45; Ta 0.63 -1.54 -5.91; Ta 1.69 -0.03 -3.02; Ta -0.44 2.01 -5.39; Ta -2.06 -0.31 -3.53; N -0.16 -0.71 -2.16; N -1.14 -2.10 -4.79; N 1.56 1.82 -4.17; N 0.60 0.43 -6.78; N -1.18 1.77 -3.24; N -2.08 0.46 -5.73"}}}, "barriers": {"from the face to the deep state": "Unknown, which doesn't show that it's high. The search with the potential found no route."}, "doubts": ["Some of these results are doubtful; see the notes after them."], "notes_on_the_results": {"doubts": ["The deep state isn't the lowest that was found. A structure with one of the film's atoms moved by over 1.5 Å lies 0.53 eV lower, in rev-vdW-DF2 on the structures' mesh, and such structures weren't sought for themselves."]}, "run_times": ["rev-vdW-DF2 single points on a crystal at several volumes in VASP (6 atoms): 472 s on 16 vCPUs (AMD EPYC).", "RPBE single points on a crystal at several volumes in VASP (6 atoms): 100 s on 16 vCPUs (AMD EPYC).", "BEEF-vdW single points on a crystal at several volumes in VASP (6 atoms): 478 s on 16 vCPUs (AMD EPYC).", "r²SCAN+rVV10 single points on a crystal at several volumes in VASP (6 atoms): 345 s on 16 vCPUs (Intel Xeon).", "a search with the learned potential PET-MAD, 4 runs (90 to 91 atoms): 64 to 9,349 s each on 16 vCPUs (AMD EPYC).", "rev-vdW-DF2 relaxation of a slab in VASP, with the learned potential PET-MAD choosing the steps, 12 runs (90 to 91 atoms): 641 to 4,769 s each on 16 vCPUs (AMD EPYC, Intel Xeon).", "rev-vdW-DF2 single point on a slab in VASP, with Bader's charges by critic2, 4 runs (90 to 91 atoms): 713 to 1,296 s each on 16 vCPUs (AMD EPYC, Intel Xeon).", "RPBE, BEEF-vdW and r²SCAN+rVV10 single points on a slab in VASP, 3 runs (90 to 91 atoms): 4,599 to 7,452 s each on 16 vCPUs (AMD EPYC, Intel Xeon).", "rev-vdW-DF2 test for spin in VASP (90 atoms): 1,275 s on 16 vCPUs (Intel Xeon).", "rev-vdW-DF2 test for spin, force constants of a guest, and single point without it in VASP, 2 runs (91 atoms): 1,695 to 2,332 s each on 16 vCPUs (AMD EPYC).", "rev-vdW-DF2 relaxation of a molecule, and its single points in four functionals, in VASP, 2 runs (2 atoms): 132 to 182 s each on 16 vCPUs (AMD EPYC)."]}